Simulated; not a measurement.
{"capacitor": "A film of polar (Pca2₁) Hf₀.₅Zr₀.₅O₂ (111), 6 cation planes thick, at the polar bulk's lattice, between Ru(0001) electrodes, with 1/4 O added for each outermost cation at the top face", "model": "It's a periodic stack at 0 K, which starts as one domain with abrupt, coherent interfaces, though the search may move their outermost anions. One slab of the electrode joins the film's top to the next image's bottom, which shorts the capacitor. The cell's area is 45.3 Å², each plane has 4 of the film's cations, and the electrodes are strained onto it. The alloy is one ordered arrangement, with the same composition in every layer, so its gap can differ from a random alloy's. Unless a change is named, the film starts stoichiometric, with each face ending in a whole plane of O, one for each outermost cation. Its polar axis is at about 55° to its normal. Polarisation is counted from the cubic fluorite's, with every O kept between its two planes of cations.", "method": "Plane-wave PAW DFT in VASP 6.6.1 at 520 eV, with 4 irreducible k-points, Gaussian smearing of 0.15 eV and no spin. For each face the learned potential PET-MAD proposed structures, from a basin-hopping search of the registry and the outermost atoms' places, at one orientation of the electrode. Where it found several low ones, they were ranked by three DFT steps each, in a film of 4 cation planes whose middle was held as in the bulk. The whole stack's atoms and its third cell vector were then relaxed in r²SCAN+rVV10, with PET-MAD proposing the steps. Every other method is a single point on that structure. A barrier is the distance from the Fermi level to the film's band edge, extrapolated to its outermost cations along the straight line of the electrostatic potential at its middle's atoms, whose slope is the field. In a polar (001) fluorite that line is fitted with a tail from each face, which falls to 31% a plane, so its field is the one that the middle would have without the faces' distortions. r²SCAN+rVV10's edges are those of a crystal that repeats the film's middle, on a Γ-centred mesh and without spin–orbit coupling. Each other method's edges are those, moved by its difference from r²SCAN+rVV10 in the bulk. r²SCAN+rVV10, PBEsol, LDA and RPBE, whose gaps are too small, are each self-consistent in the whole stack, as is TASK, whose gap is wider. The values with HSE06's edges keep r²SCAN+rVV10's potential and Fermi level in the stack. The polarisation is the Berry phase of the crystal that repeats the middle, and the displacement field adds the electrons' response to the film's field, by PBEsol's optical permittivity. A layer's offset is null where it lacks a fifth or more of the bulk's anions. A contact is a pair within 1.2 times the sum of its covalent radii, and isn't a bond where anions lie between two metals.", "known_errors": "These ideal interfaces miss our marks against measured ones, which are rough, oxidised and full of defects. Our 52 barriers with HSE06's edges are a mean of 0.6 eV (28%) off, counting three that we couldn't calculate as wholly wrong, and their changes between electrodes 0.47 eV (94%), with 71% of signs right. In GaN the Fermi level always came out too near the valence band, by up to 1.2 eV. In our own tests, HSE06 in the whole stack differed from its edges alone by a mean of 0.15 eV, and by up to 0.7 (25%). An electrode twice as thick moved two stacks' barriers by up to 0.07 eV (3%), and Quantum ESPRESSO matched VASP's PBEsol barriers to a mean of 0.01 eV (under 1%). The barriers' changes on switching also miss our mark. Eight are a mean of 0.7 eV (130%) from measured ones, which is worse than guessing no change. SrRuO₃'s screening length on BaTiO₃ is 2.1 and 3.4 times two measured ones. An electrode twice as thick moved two stacks' changes by 0.05 eV (14 and 10%). The four built-in voltages that we checked against measurements were a mean of 1.3 V (about 190%) off, and two had the wrong sign. These energies have no measured values to be checked against. Faces of nearly the same energy can have very different barriers, and the search can miss a lower one. Between HfO₂, Hf₀.₅Zr₀.₅O₂ and ZrO₂ on one electrode, beyond the usual shift between those films, 30% of the barriers differed by over 0.25 eV (14% of their mean), and the worst by 2.5 eV, which can reverse the change on switching. So such a difference may come from the face that was found, and not from the film or electrode.", "numerical_checks": {"polarised_upwards": "The relaxation took 4 DFT points, and left a largest force of 0.026 eV/Å. A single point with spin ended with no moment over 0.05 µB. A finer k-mesh moves PBEsol's barriers by up to 0.007 eV (0.2% of its gap), and the voltage across the film from 0.130 to 0.139 V (by 7%).", "polarised_downwards": "The relaxation took 6 DFT points, and left a largest force of 0.018 eV/Å. A single point with spin ended with no moment over 0.05 µB. A finer k-mesh moves PBEsol's barriers by up to 0.013 eV (0.3% of its gap), and the voltage across the film from -0.098 to -0.106 V (by 8%)."}, "the_film's_bulk": {"lattice": "stress-free", "atoms_in_its_cell": 12, "that_cell's_r²SCAN+rVV10_edges_A": [5.245, 5.035, 5.057], "angles_deg": [90.0, 90.0, 90.0], "gaps_eV": {"r²SCAN+rVV10": 4.59, "PBEsol": 4.03, "LDA": 3.97, "RPBE": 4.14, "TASK": 5.33, "HSE06": 5.75}, "the_polar_phase's_r²SCAN+rVV10_polarisation_across_the_film_uC_per_cm2": 31.9, "its_PBEsol_optical_permittivity": 5.31}, "the_electrodes": {"crystal": "hcp Ru", "face": "Ru(0001)", "r²SCAN+rVV10_bulk_a_b_c_A": [2.699, 2.699, 4.255], "principal_strains_to_fit_the_film_percent": [2.6, -0.1], "atomic_planes": 6, "atoms_in_its_first_plane": {"Ru": 7}}, "on_switching": {"about": "Each polarity has its own lowest interfaces, so these include any change in their bonding or registry, which a real electrode may not follow. The effective screening length is ε₀ times the barrier's change over the displacement field's, and is negative where that bonding outweighs the imperfect screening.", "the_bottom_electrode": {"electron_barrier_with_the_polarisation_pointing_away_less_towards_it_eV": {"r²SCAN+rVV10": -0.21, "PBEsol": -0.17, "LDA": -0.2, "RPBE": -0.19, "TASK": -0.22, "the_methods_agree_in_sign": "yes", "PBEsol_on_a_finer_k-mesh": -0.19}, "r²SCAN+rVV10_effective_screening_length_A": -0.027}, "the_top_electrode": {"electron_barrier_with_the_polarisation_pointing_away_less_towards_it_eV": {"r²SCAN+rVV10": -0.07, "PBEsol": -0.06, "LDA": -0.05, "RPBE": -0.07, "TASK": -0.08, "the_methods_agree_in_sign": "yes", "PBEsol_on_a_finer_k-mesh": -0.06}, "r²SCAN+rVV10_effective_screening_length_A": -0.009}, "built-in_voltage_as_the_top's_electron_barrier_less_the_bottom's_interpolated_to_no_displacement_field_V": {"r²SCAN+rVV10": -0.01, "PBEsol": 0.02, "LDA": 0.0, "RPBE": 0.0, "TASK": -0.01, "the_methods_agree_in_sign": "too close to tell"}, "mean_of_the_two_electron_barriers_upwards_less_downwards_eV": {"r²SCAN+rVV10": -0.07, "PBEsol": -0.06, "LDA": -0.07, "RPBE": -0.06, "TASK": -0.07, "the_methods_agree_in_sign": "yes"}, "energy_polarised_upwards_less_downwards_J_per_m2": {"r²SCAN+rVV10": -0.36, "PBEsol": -0.34, "LDA": -0.33, "RPBE": -0.35, "the_methods_agree_in_sign": "yes", "PBEsol_on_a_finer_k-mesh": -0.32}, "r²SCAN+rVV10_voltage_on_the_top_electrode_that_would_make_both_equally_stable_to_first_order_V": 0.52}, "what_the_change_does": {"about": "These are against the same capacitor with no change. The changed face was searched afresh, so they include any change in its reconstruction or registry, which can outweigh a small change's own effect. The O comes from O₂ at 0 K, with no zero-point energy or correction of the molecule's binding.", "without_the_change": "It stays polar, with 109% of the bulk's polarisation across its middle.", "polarised_upwards": {"outcome": "It stays polar, with 107% of the bulk's polarisation across its middle.", "shift_of_the_top's_electron_barrier_eV": {"r²SCAN+rVV10": -0.06, "PBEsol": -0.04, "LDA": -0.05, "RPBE": -0.04, "TASK": -0.07, "the_methods_agree_in_sign": "too close to tell"}, "energy_of_the_change_eV_for_each_atom_added": {"r²SCAN+rVV10": -3.43, "PBEsol": -3.17, "LDA": -3.57, "RPBE": -2.7, "the_methods_agree_in_sign": "yes", "PBEsol_on_a_finer_k-mesh": -3.14}}, "polarised_downwards": {"outcome": "It stays polar, with 107% of the bulk's polarisation across its middle.", "shift_of_the_top's_electron_barrier_eV": {"r²SCAN+rVV10": 0.08, "PBEsol": 0.09, "LDA": 0.09, "RPBE": 0.08, "TASK": 0.07, "the_methods_agree_in_sign": "yes"}, "energy_of_the_change_eV_for_each_atom_added": {"r²SCAN+rVV10": -2.41, "PBEsol": -2.21, "LDA": -2.64, "RPBE": -1.7, "the_methods_agree_in_sign": "yes", "PBEsol_on_a_finer_k-mesh": -2.22}}}, "polarised_upwards": {"outcome": "It stays polar, with 107% of the bulk's polarisation across its middle.", "between_the_outermost_cation_planes_A": 14.75, "barriers_at_the_bottom_and_top_eV": {"HSE06's edges on r²SCAN+rVV10's line-up": {"for_electrons": [2.26, 2.39], "for_holes": [3.5, 3.36]}, "r²SCAN+rVV10": {"for_electrons": [1.83, 1.97], "for_holes": [2.76, 2.63]}, "PBEsol": {"for_electrons": [1.57, 1.7], "for_holes": [2.46, 2.33]}, "LDA": {"for_electrons": [1.51, 1.64], "for_holes": [2.46, 2.34]}, "RPBE": {"for_electrons": [1.64, 1.77], "for_holes": [2.5, 2.37]}, "TASK": {"for_electrons": [2.2, 2.34], "for_holes": [3.13, 2.99]}, "PBEsol_on_a_finer_k-mesh": {"for_electrons": [1.57, 1.71], "for_holes": [2.46, 2.32]}}, "upward_field_in_the_film_MV_per_cm": {"r²SCAN+rVV10": 0.9, "PBEsol": 0.9, "LDA": 0.9, "RPBE": 0.9, "TASK": 0.9}, "r²SCAN+rVV10_in_the_middle": {"upward_polarisation_of_its_structure_at_no_field_uC_per_cm2": 34.2, "upward_displacement_field_uC_per_cm2": 34.7, "strain_across_the_film_percent": 0.0}, "r²SCAN+rVV10_cation_planes_from_the_bottom": {"height_A": [0.0, 2.96, 5.91, 8.86, 11.81, 14.75], "cations'_offset_above_their_layer's_anions_A": [0.16, 0.19, 0.18, 0.18, 0.18, 0.21], "that_offset_in_the_bulk_A": [0.17, 0.17, 0.17, 0.17, 0.17, 0.17], "states_at_the_Fermi_level_per_eV_and_cation": [0.081, 0.0049, 0.00024, 0.00015, 0.0026, 0.067], "nearest_phase_of_each_layer": ["polar upwards", "polar upwards", "polar upwards", "polar upwards", "polar upwards", "polar upwards, but distorted"], "cations'_mean_Bader_charge_e": [2.57, 2.67, 2.67, 2.67, 2.67, 2.58]}, "r²SCAN+rVV10_interfaces": {"bottom": {"outermost_cations_to_the_electrode's_first_plane_A": 2.89, "that_plane's_buckling_A": 0.16, "outermost_non-metals'_heights_beyond_those_cations_A": {"O": [0.73, 0.78, 0.83, 0.98]}, "contacts_from_the_film_to_the_electrode": [{"pair": "O–Ru", "per_nm2": 11.0, "shortest_and_mean_A": [1.98, 2.18]}, {"pair": "Zr–Ru", "per_nm2": 17.7, "shortest_and_mean_A": [2.96, 3.45]}, {"pair": "Hf–Ru", "per_nm2": 15.5, "shortest_and_mean_A": [3.01, 3.43]}], "Bader_charge_of_the_electrode's_nearer_half_e_per_nm2": 1.34, "outermost_non-metals'_mean_Bader_charges_e": {"O": -1.24}, "search": "Of 192 structures relaxed on PET-MAD, no other was distinct and low enough to try in DFT."}, "top": {"outermost_cations_to_the_electrode's_first_plane_A": 2.9, "that_plane's_buckling_A": 0.16, "outermost_non-metals'_heights_beyond_those_cations_A": {"O": [-0.3, 0.7, 0.83, 0.86, 1.37]}, "contacts_from_the_film_to_the_electrode": [{"pair": "O–Ru", "per_nm2": 13.3, "shortest_and_mean_A": [2.1, 2.17]}, {"pair": "Hf–Ru", "per_nm2": 15.5, "shortest_and_mean_A": [2.85, 3.44]}, {"pair": "Zr–Ru", "per_nm2": 13.3, "shortest_and_mean_A": [3.13, 3.32]}], "Bader_charge_of_the_electrode's_nearer_half_e_per_nm2": 1.27, "outermost_non-metals'_mean_Bader_charges_e": {"O": -1.25}, "search": "PET-MAD relaxed 192 structures, and DFT tried 4. In J/m² over the chosen one they had 0.00, 0.07, 0.10, 0.15 in r²SCAN+rVV10, roughly, and 0.00, 0.04, 0.11, 0.13 on PET-MAD."}}, "r²SCAN+rVV10_structure": {"formula": "O49Hf12Zr12Ru42", "cell_A": [[-3.486, 6.227, 0.0], [-7.27, 0.0, 0.0], [-2.584, -0.132, 30.961]], "only_these_atoms_are_printed": "those from 0.7 Å inside the outermost cations' planes to 3.7 Å outside", "atoms_x_y_z_A": "Ru -5.79 2.94 -2.95; Ru -7.83 4.69 -2.94; Ru -3.77 1.14 -2.93; Ru -6.31 0.37 -2.90; Ru -1.16 1.99 -2.88; Ru -3.26 3.82 -2.83; Ru -5.31 5.58 -2.80; O -7.82 4.45 -0.98; O -1.08 1.62 -0.83; O -5.65 1.06 -0.78; O -3.29 4.18 -0.73; O -5.47 5.34 -0.43; Hf -3.54 6.18 -0.10; Zr -5.20 3.18 -0.07; Zr -7.35 6.20 -0.03; Hf -8.95 3.23 0.20; O -3.52 2.00 0.53; O -5.05 5.51 14.13; O -8.60 3.56 14.45; Hf -6.73 4.37 14.62; Zr -3.22 4.29 14.71; Zr -1.02 1.32 14.75; Hf -4.81 1.35 14.93; O -6.71 0.08 15.45; O -2.82 1.71 15.58; O -4.93 3.45 15.62; O -7.64 5.59 16.12; Ru -3.57 6.14 17.56; Ru -2.24 1.69 17.61; Ru -4.35 3.43 17.64; Ru -8.80 4.35 17.65; Ru -6.87 2.54 17.66; Ru -6.33 5.23 17.72; Ru -4.83 0.76 17.72"}}, "polarised_downwards": {"outcome": "It stays polar, with 107% of the bulk's polarisation across its middle.", "between_the_outermost_cation_planes_A": 14.74, "barriers_at_the_bottom_and_top_eV": {"HSE06's edges on r²SCAN+rVV10's line-up": {"for_electrons": [2.47, 2.32], "for_holes": [3.27, 3.41]}, "r²SCAN+rVV10": {"for_electrons": [2.05, 1.9], "for_holes": [2.53, 2.68]}, "PBEsol": {"for_electrons": [1.74, 1.64], "for_holes": [2.27, 2.36]}, "LDA": {"for_electrons": [1.71, 1.59], "for_holes": [2.25, 2.37]}, "RPBE": {"for_electrons": [1.83, 1.7], "for_holes": [2.29, 2.42]}, "TASK": {"for_electrons": [2.42, 2.26], "for_holes": [2.89, 3.05]}, "PBEsol_on_a_finer_k-mesh": {"for_electrons": [1.75, 1.65], "for_holes": [2.25, 2.36]}}, "upward_field_in_the_film_MV_per_cm": {"r²SCAN+rVV10": -1.0, "PBEsol": -0.7, "LDA": -0.8, "RPBE": -0.9, "TASK": -1.1}, "r²SCAN+rVV10_in_the_middle": {"upward_polarisation_of_its_structure_at_no_field_uC_per_cm2": -34.1, "upward_displacement_field_uC_per_cm2": -34.5, "strain_across_the_film_percent": 0.0}, "r²SCAN+rVV10_cation_planes_from_the_bottom": {"height_A": [0.0, 2.93, 5.88, 8.83, 11.78, 14.74], "cations'_offset_above_their_layer's_anions_A": [-0.23, -0.18, -0.18, -0.18, -0.18, -0.18], "that_offset_in_the_bulk_A": [-0.17, -0.17, -0.17, -0.17, -0.17, -0.17], "states_at_the_Fermi_level_per_eV_and_cation": [0.12, 0.0062, 0.00032, 0.00015, 0.0029, 0.06], "nearest_phase_of_each_layer": ["polar downwards, but distorted", "polar downwards", "polar downwards", "polar downwards", "polar downwards", "polar downwards"], "cations'_mean_Bader_charge_e": [2.52, 2.67, 2.67, 2.67, 2.67, 2.61]}, "r²SCAN+rVV10_interfaces": {"bottom": {"outermost_cations_to_the_electrode's_first_plane_A": 2.8, "that_plane's_buckling_A": 0.17, "outermost_non-metals'_heights_beyond_those_cations_A": {"O": [-0.31, 0.65, 0.74, 0.79]}, "contacts_from_the_film_to_the_electrode": [{"pair": "O–Ru", "per_nm2": 6.6, "shortest_and_mean_A": [2.04, 2.09]}, {"pair": "Zr–Ru", "per_nm2": 17.7, "shortest_and_mean_A": [2.95, 3.4]}, {"pair": "Hf–Ru", "per_nm2": 13.3, "shortest_and_mean_A": [2.98, 3.29]}], "Bader_charge_of_the_electrode's_nearer_half_e_per_nm2": -0.74, "outermost_non-metals'_mean_Bader_charges_e": {"O": -1.27}, "search": "PET-MAD relaxed 192 structures, and DFT tried 4. In J/m² over the chosen one they had 0.00, 0.05, 0.06, 0.30 in r²SCAN+rVV10, roughly, and 0.00, 0.02, 0.09, 0.31 on PET-MAD."}, "top": {"outermost_cations_to_the_electrode's_first_plane_A": 3.03, "that_plane's_buckling_A": 0.2, "outermost_non-metals'_heights_beyond_those_cations_A": {"O": [0.75, 0.77, 0.93, 1.06, 1.96]}, "contacts_from_the_film_to_the_electrode": [{"pair": "O–Ru", "per_nm2": 15.5, "shortest_and_mean_A": [1.97, 2.11]}, {"pair": "Hf–Ru", "per_nm2": 15.5, "shortest_and_mean_A": [3.13, 3.51]}, {"pair": "Zr–Ru", "per_nm2": 11.0, "shortest_and_mean_A": [3.19, 3.4]}], "Bader_charge_of_the_electrode's_nearer_half_e_per_nm2": 3.2, "outermost_non-metals'_mean_Bader_charges_e": {"O": -1.19}, "search": "PET-MAD relaxed 192 structures, and DFT tried 4. In J/m² over the chosen one they had 0.00, 0.04, 0.04, 0.13 in r²SCAN+rVV10, roughly, and 0.00, 0.03, 0.05, 0.06 on PET-MAD."}}, "r²SCAN+rVV10_structure": {"formula": "O49Hf12Zr12Ru42", "cell_A": [[-3.486, 6.227, 0.0], [-7.27, 0.0, 0.0], [-1.523, -2.191, 31.013]], "only_these_atoms_are_printed": "those from 0.7 Å inside the outermost cations' planes to 3.7 Å outside", "atoms_x_y_z_A": "Ru -8.14 2.16 -2.87; Ru -6.04 0.40 -2.84; Ru -5.46 3.00 -2.82; Ru -2.84 3.91 -2.82; Ru -3.40 1.30 -2.79; Ru -7.58 4.84 -2.77; Ru -4.78 5.81 -2.70; O -5.66 2.84 -0.79; O -7.74 4.53 -0.74; O -4.18 6.10 -0.65; Hf -5.82 4.85 -0.08; Zr -9.64 4.92 -0.06; Zr -7.47 1.96 0.00; Hf -3.98 1.96 0.14; O -2.08 2.69 0.31; O -5.68 0.72 0.56; O -7.20 4.21 14.22; Hf -1.75 2.98 14.58; Zr -5.52 3.01 14.76; Zr -3.32 0.02 14.80; Hf -10.62 6.21 14.84; O -5.22 0.91 15.14; O -7.49 1.91 15.49; O -5.00 5.23 15.51; O -9.57 4.59 15.68; O -2.90 1.78 15.80; O -6.33 3.60 16.71; Ru -7.52 2.29 17.66; Ru -5.37 0.56 17.73; Ru -9.56 4.21 17.75; Ru -2.84 1.51 17.79; Ru -4.33 5.91 17.79; Ru -6.91 5.17 17.80; Ru -4.77 3.25 17.86"}}, "run_times": ["r²SCAN+rVV10 relaxation of the film's bulk crystal in VASP (12 atoms): 830 s on 32 vCPUs (AMD EPYC).", "r²SCAN+rVV10, PBEsol, LDA, RPBE, TASK band edges of the film's bulk crystal in VASP (12 atoms): 117 s on 32 vCPUs (AMD EPYC).", "HSE06 band edges of the film's bulk crystal in VASP (12 atoms): 3,415 s on 32 vCPUs (AMD EPYC).", "r²SCAN+rVV10 Berry phases and PBEsol optical permittivity of the film's bulk crystal in VASP (12 atoms): 938 s on 32 vCPUs (AMD EPYC).", "r²SCAN+rVV10 relaxation of an electrode's bulk crystal in VASP (2 atoms): 217 s on 16 vCPUs (AMD EPYC).", "r²SCAN+rVV10 relaxation and single points of a molecule in VASP (2 atoms): 313 s on 16 vCPUs (AMD EPYC).", "search for an interface's structure with the learned potential PET-MAD, 4 runs (78 to 79 atoms): 348 to 442 s each on 32 vCPUs (AMD EPYC).", "first relaxation of a capacitor with the learned potential PET-MAD, 15 runs (90 to 115 atoms): 14 to 32 s each on 8 vCPUs (AMD EPYC, Intel Xeon).", "r²SCAN+rVV10 relaxation of a capacitor in VASP, with steps from PET-MAD, 15 runs (90 to 115 atoms): 1,007 to 4,926 s each on 32 vCPUs (AMD EPYC, Intel Xeon).", "r²SCAN+rVV10 single point of a capacitor in VASP, with Bader charges by critic2, 3 runs (114 to 115 atoms): 701 to 1,356 s each on 32 vCPUs (AMD EPYC, Intel Xeon).", "PBEsol, LDA, RPBE single points of a capacitor in VASP, 3 runs (114 to 115 atoms): 747 to 1,093 s each on 32 vCPUs (AMD EPYC, Intel Xeon).", "PBEsol single point of a capacitor in VASP, 3 runs (114 to 115 atoms): 734 to 1,480 s each on 32 vCPUs (AMD EPYC, Intel Xeon).", "r²SCAN+rVV10 single point of a capacitor with spin in VASP, 3 runs (114 to 115 atoms): 1,625 to 3,048 s each on 32 vCPUs (AMD EPYC, Intel Xeon).", "TASK single point of a capacitor in VASP, 3 runs (114 to 115 atoms): 727 to 1,907 s each on 32 vCPUs (AMD EPYC, Intel Xeon).", "r²SCAN+rVV10 band edges and Berry phase of a crystal that repeats the film's middle in VASP, 3 runs (12 atoms): 58 to 124 s each on 32 vCPUs (AMD EPYC, Intel Xeon)."]}